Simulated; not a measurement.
{"formula": "Ba8Rh2Au3", "space_group": "C2/m", "property": "magnetic ground state among collinear orders", "method": {"name": "r²SCAN", "program": "dft", "known_error": "On metals with no moment on V to Ni or in an f shell in our tests, it told rightly whether a magnet has a net moment or is an antiferromagnet in 4 of 7, gave moments to 7 of 18 that have no magnetic order, and made weak magnets' moments several times too large. Its competing phases and elements may have used any of our builds. Put on one zero, their energies agreed within 0.13 meV per atom in nine of ten, but about one magnetic run in fifty ended in another state."}, "notes": ["The values with spin–orbit coupling rest on a further run, with no atom moved and the spins started along c. All the others leave it out.", "The polarisation is averaged over about 0.1 eV."], "caution": "Some of these results are doubtful; see the notes after them.", "values": {"magnetic_order": "ferromagnetic", "kind_of_order_is_decided_in_this_method": false, "net_moment_μB_per_formula_unit": 0.4, "magnetisation_T": 0.009, "spin_polarisation_at_fermi_level_percent": 3, "with_spin_orbit": {"net_spin_moment_μB_per_formula_unit": 0.43}, "without_it_on_the_same_k_points": {"net_spin_moment_μB_per_formula_unit": 0.49}, "list_of_orders": [{"order": "parallel spins", "energy_meV_per_magnetic_atom": 0}, {"order": "no moments", "energy_meV_per_magnetic_atom": 5.2}]}, "structure": {"cell": {"a": 16.061, "b": 9.229, "c": 7.892, "beta": 108.74}, "sites": [["Ba", "4i", 0.127, 0, 0.7372], ["Ba", "4i", 0.366, 0, 0.2773], ["Ba", "8j", 0.1367, 0.2433, 0.271], ["Rh", "4i", 0.2523, 0, 0.5005], ["Au", "2a", 0, 0, 0], ["Au", "4h", 0, 0.2505, 0.5]], "relaxed_in": "r²SCAN", "starting_structure": "a calculated one from the Alexandria database"}, "ground_state": {"method": "r²SCAN", "program": "dft", "energy_above_hull_meV_per_atom": 29}, "notes_on_the_results": {"notes": ["By their coarse meshes of k-points, the list's energies can be several meV off.", "The magnetic order is undecided, since no order with opposed spins was tried. The values are for parallel spins. The moment lies between the atoms. DFT often gives a metal weak moments that the real one lacks, so this one's may not be real.", "This is the lowest state found from two collinear starts. The list's distances and energies, per magnetic atom, are from rougher runs with fewer k-points, on the structure relaxed from parallel spins. With the two compared states relaxed and with the full k-points, the best other state lies 4.6 meV per magnetic atom higher. Most of the moment lies outside the spheres of the atoms that count as magnetic, so these energies aren't couplings between those atoms' spins. The atoms that count as magnetic here are all of the Rh and 1/3 of the Au."]}}